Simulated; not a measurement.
{"subject": "Segregation of F as an interstitial to the coincidence interface of IrAl(110) with Ta-terminated WC-type TaN(0001)", "series": ["Guests as interstitials at the coincidence interface of IrAl(110) with Ta-terminated WC-type TaN(0001), in which the guest changes", "F as an interstitial at the interfaces of IrAl (CsCl type), in which the other material or the faces that meet changes"], "method": "Plane-wave PAW r²SCAN, at a cutoff of 570 eV, with no spin–orbit coupling, zero-point energy or entropy. The periodic cell has 220 sites and one guest for every 1.14 nm² of the interface, 9.9 Å from its images. Its size is fixed, and its second interface, whose atoms are held, is 13.0 Å away across the IrAl. The learned potential PET-MAD proposed forms at the interface from 66 starts. r²SCAN relaxed 7 of those forms, mostly the likeliest to be lowest. The perfect crystal, in a cell of 128 sites, was searched likewise. The potential also started the guest on the host's sites, with that atom pushed into a hole or onto the face, and in further holes. Forms that DFT found lower from those are included. Throughout, the perfect crystal included, the guest is an added atom. It may prefer another sort of site, which isn't compared here. A guest beside a vacancy wasn't tried, and a large one may lie lower there. Nor was it tried on the sites of the TaN or inside that, where it may lie lower. Relaxations ran to 0.015 eV/Å, looser than the program's default, on 4 k-points with a Gaussian smearing of 0.25 eV. Each energy is a single point on 21 k-points, at a smearing of 0.15 eV, with a search for lower electronic states, extrapolated to no smearing. In those the program solves a few k-points and interpolates to the rest, which isn't its default, and the search's trials take a coarser mesh. The other cells' meshes are about as dense. The other methods are such single points on r²SCAN's lowest structures, scaled to their own volume of IrAl: PBEsol (510 eV, lengths × 0.9984) and RPBE (510 eV, lengths × 1.0128). Neighbours are an element's atoms up to 1.25 times as far as its nearest. A segregation energy is a form's energy less that of the guest's lowest form in the perfect crystal, so a negative one means that the interface binds it. The perfect crystal's lowest form was also relaxed in r²SCAN in a cell of 432 sites. That changes its lowest energy by -0.21 eV in r²SCAN, and the segregation energies count from there. PBEsol and RPBE take r²SCAN's change. Whether the guest would dissolve or precipitate isn't tested.", "known_errors": "In our tests on 6 cases at interfaces, twice the area moved the lowest segregation energy by 0.04 eV on average (8% of the mean size, and at most 0.11 eV), and the change in the work of separation by 0.07 eV on average (8% of the mean size, and at most 0.18 eV). Harder searches on other potentials found a form over 0.05 eV lower, in the bulk or at the interface, in none of 20 random cases, and on the faces in 4 of 20. None of those tests had a compound wire or SiO2. An added guest in a conducting compound has many forms. Perfect IrAl is barely stable against vacancies, and in r²SCAN slightly unstable. ", "lab_check": "Too few measurements could be compared to pass or fail our segregation energies at interfaces. Against the only one, a loosely measured enthalpy at Al's interface with Al₂O₃, r²SCAN bound the guest too weakly, by 57% of the measured size.", "clean_interface": {"method": "r²SCAN", "surface_cells_of_wire_and_partner": [9, 16], "angle_between_their_shortest_lattice_vectors_deg": 5.9, "wire_strain_percent": 0, "partner_principal_strains_percent": [-0.4, -4.2], "wire_thickness_A": 13.0, "partner_thickness_A": 11.1, "wire_atoms_in_a_full_layer": 18, "wire_atoms_added_at_the_interface": 0, "wires_outer_layers": [{"atoms": 18, "spacing_from_the_partners_first_layer_A": 2.38}], "pairs_across_the_interface": {"Al-N": {"shortest_A": 3.87}, "Al-Ta": {"shortest_A": 2.74, "within_3.49_A": {"pairs_per_nm2": 24.5, "mean_A": 2.96}}, "Ir-N": {"shortest_A": 3.82}, "Ir-Ta": {"shortest_A": 2.73, "within_3.73_A": {"pairs_per_nm2": 27.2, "mean_A": 3.01}}}, "work_of_separation_J_m2": 4.76, "work_of_parting_one_layer_within_the_wire_J_m2": 3.9, "found_by": "learned potentials' searches over translations and the number of the wire's formula units, with the lowest forms relaxed in r²SCAN. The orientation and termination were chosen, and the interface was kept sharp."}, "in_the_perfect_crystal": [{"form": "interstitial", "r²SCAN": {"nearest_site_of_the_clean_cell_A": 1.54, "guest_to_neighbours_A": {"Al": [1.78, 1.78], "Ir": [2.22, 2.22, 2.57, 2.57]}, "guest_Voronoi_volume_A3": 9.9, "largest_move_of_the_host_A": 0.35, "guest_Bader_charge_e": -0.99}}], "at_the_interface": [{"form": "interstitial, on the plane", "such_places_per_nm2": 0.88, "r²SCAN": {"nearest_site_of_the_clean_cell_A": 1.36, "guest_to_neighbours_A": {"Al": [1.76], "Ta": [2.05, 2.06, 2.09]}, "guest_Voronoi_volume_A3": 10.6, "largest_move_of_the_host_A": 0.4, "guest_Bader_charge_e": -0.91, "segregation_energy_eV": -2.9}}, {"form": "interstitial, 0.2 Å from the plane, towards the TaN", "such_places_per_nm2": 0.88, "r²SCAN": {"nearest_site_of_the_clean_cell_A": 1.35, "guest_to_neighbours_A": {"Al": [1.75], "Ta": [2.04, 2.07, 2.07]}, "guest_Voronoi_volume_A3": 10.7, "largest_move_of_the_host_A": 0.41, "guest_Bader_charge_e": -0.91, "segregation_energy_eV": -2.84}}, {"form": "interstitial, on the plane", "such_places_per_nm2": 0.88, "r²SCAN": {"nearest_site_of_the_clean_cell_A": 1.43, "guest_to_neighbours_A": {"Al": [1.77], "Ta": [2.05, 2.07, 2.11]}, "guest_Voronoi_volume_A3": 10.6, "largest_move_of_the_host_A": 0.35, "guest_Bader_charge_e": -0.92, "segregation_energy_eV": -2.75}}, {"form": "interstitial, 0.3 Å from the plane, towards the TaN", "such_places_per_nm2": 0.88, "r²SCAN": {"nearest_site_of_the_clean_cell_A": 1.63, "guest_to_neighbours_A": {"Al": [1.86], "Ta": [2.03, 2.05, 2.17]}, "guest_Voronoi_volume_A3": 10.7, "largest_move_of_the_host_A": 0.35, "guest_Bader_charge_e": -0.93, "segregation_energy_eV": -2.44}}, {"form": "interstitial, on the plane", "such_places_per_nm2": 0.88, "r²SCAN": {"nearest_site_of_the_clean_cell_A": 1.56, "guest_to_neighbours_A": {"Al": [1.8], "Ta": [2.03, 2.08, 2.15]}, "guest_Voronoi_volume_A3": 10.5, "largest_move_of_the_host_A": 0.39, "guest_Bader_charge_e": -0.92, "segregation_energy_eV": -2.36}}, {"form": "interstitial, 0.3 Å from the plane, towards the TaN", "such_places_per_nm2": 0.88, "r²SCAN": {"nearest_site_of_the_clean_cell_A": 1.63, "guest_to_neighbours_A": {"Al": [1.86], "Ta": [2.01, 2.07, 2.09]}, "guest_Voronoi_volume_A3": 11.0, "largest_move_of_the_host_A": 0.3, "guest_Bader_charge_e": -0.92, "segregation_energy_eV": -2.28}}], "lowest_form": {"segregation_energy_eV": {"r²SCAN": -2.9, "PBEsol": -2.66, "RPBE": -2.37}, "agreement": "The methods agree on the sign. In r²SCAN, PBEsol and RPBE the interface binds the guest. They span 0.53 eV, or 18% of the largest."}, "cohesion": {"method": "The cell is parted between its two materials by 13 Å of vacuum, with a dipole correction, and relaxed. The change in the work of separation is the guest's energy on the faces less that in its lowest form at the interface (Rice and Wang's measure), so a positive one strengthens it and a negative one embrittles it. This is ideal brittle parting, with no plasticity, and it matters only as far as the guest gathers there. r²SCAN relaxed 5 of the potential's forms on the faces. The two materials stay joined at the cell's second interface.", "lab_check": "This sort missed its lab check, of the sign of a guest's effect on adhesion. With the guest in the lowest form that counted on either face, r²SCAN (in some cases r²SCAN+rVV10) had the right sign in 12 of 13 cases where it lowers a measured adhesion, and in 6 of 11 where it raises one (3 of 11 before we found values on oxides' faces unsound, and stopped counting them). With the guest kept on the wire's face those were 9 of 13 and 9 of 11. Most of the measurements are loose, and a bare face can be far more reactive than a real one.", "doubts": ["Some of these results are doubtful; see the notes after them."], "with_the_guest_on_the_face_of_the_wire": {"form": "added, 2.2 Å beyond the outermost plane of the face of IrAl", "r²SCAN": {"guest_to_neighbours_A": {"Al": [1.67]}, "largest_move_of_the_host_A": 0.51, "guest_Bader_charge_e": -0.89, "change_in_work_function_eV": 0.48, "segregation_energy_eV": -5.31}, "change_in_work_of_separation_eV_per_guest": {"r²SCAN": -2.4, "PBEsol": -2.47, "RPBE": -2.84}, "at_this_coverage": {"r²SCAN": {"J_m2": -0.34, "percent_of_the_clean_work": -7.1}}, "agreement": "The methods agree on the sign. In r²SCAN, PBEsol and RPBE it lowers the work of this parting, which isn't the easiest. They span 0.44 eV, or 15% of the largest."}, "with_the_guest_on_the_face_of_the_other_material": {"form": "added, 1.4 Å beyond the outermost plane of the face of TaN", "r²SCAN": {"guest_to_neighbours_A": {"Ta": [2.19, 2.19, 2.19], "N": [2.84]}, "largest_move_of_the_host_A": 0.04, "guest_Bader_charge_e": -0.77, "change_in_work_function_eV": -0.1, "segregation_energy_eV": -6.88}, "change_in_work_of_separation_eV_per_guest": {"r²SCAN": -3.97, "PBEsol": -3.94, "RPBE": -4.0}, "at_this_coverage": {"r²SCAN": {"J_m2": -0.56, "percent_of_the_clean_work": -11.7}}, "agreement": "The methods agree on the sign. In r²SCAN, PBEsol and RPBE it lowers the work of separation of the interface. They span 0.06 eV, or 2% of the largest."}, "notes_on_the_results": {"doubts": ["In r²SCAN, on the faces, the cell without the guest is magnetic, which may be an artefact.", "The clean IrAl parts more easily within itself, so this isn't where the joint would break, and its own atoms may also gain by staying on the other face."]}}, "structure": {"about": "The lowest form at the interface, relaxed in r²SCAN, in Å, from the guest outwards. The interface is normal to z.", "cell": [[8.981, 4.234, 0.0], [-8.981, 8.467, 0.0], [-0.547, 1.34, 24.128]], "atoms": "F 0.00 0.00 0.00; Al 0.49 0.08 -1.69; Ta 1.36 -1.03 1.15; Ta 0.17 1.75 1.08; Ta -1.56 -0.74 1.17; N -0.05 0.00 2.56; Ir -1.24 -2.17 -1.28; Ir -1.12 2.29 -1.35; Al -2.64 0.08 -1.31; Ir 1.92 -2.11 -1.34; Ir 1.84 2.23 -1.32; Ta -2.67 1.89 1.02; Ta 2.99 1.42 1.05; Ta -0.49 -3.37 1.04; Al 3.38 0.04 -1.33; Ir -1.12 0.05 -3.50; N 2.75 -0.27 2.55; N 1.05 -2.66 2.53; N -1.19 2.63 2.51; N 1.63 2.39 2.52; N -2.87 0.26 2.56; N -1.76 -2.39 2.55; Al 0.39 -2.09 -3.41; Ir 1.96 0.05 -3.56; Al 0.40 2.20 -3.47; Ta 1.24 -0.99 3.99; Ta 0.12 1.66 3.98; Ta -1.56 -0.72 4.00; Ta 4.04 -1.29 1.05; Al 0.49 -4.20 -1.40; Ta 2.30 -3.68 1.05; Ta -4.32 -0.44 1.09; Ta -1.04 4.30 1.04; Al 0.42 4.33 -1.35; Ta 1.83 4.07 1.05; Ta -3.23 -3.09 1.06; Al -2.61 -2.08 -3.41; Ir -4.05 2.23 -1.34; Ir -4.19 -2.04 -1.29; Al -2.57 2.19 -3.47; Ta 2.92 1.40 3.98; Ta -2.69 1.92 3.97; Al -2.52 4.34 -1.37; Ta -0.45 -3.38 3.96; Al 3.43 -2.08 -3.45; Al 3.40 2.18 -3.43; Ir -4.08 0.07 -3.49; N -0.07 -0.01 5.44; N 3.83 -2.95 2.52; N -4.01 2.87 2.49; N 4.43 2.13 2.54; Ir 4.97 -2.09 -1.41; Ir -1.07 -4.20 -3.52; Al 0.41 0.05 -5.59; Al 3.51 -4.17 -1.38; N 0.47 5.02 2.52; N -0.66 -5.06 2.49; Ir -1.06 4.31 -3.56; Al -5.59 0.10 -1.33; Ta 4.04 -1.26 3.97; Ir 1.94 -4.19 -3.53; Ta 2.35 -3.65 3.96; Ir 1.92 4.31 -3.52; Ta -1.02 4.30 3.95; Ta -4.37 -0.46 3.98; Ta 1.80 4.04 3.96; Ta -5.52 2.13 1.01; Ta -3.26 -3.11 3.98; Ir 4.90 0.05 -3.50; Ir -1.08 -2.06 -5.58; Ta -3.88 4.53 1.03; N 2.74 -0.28 5.43; N 5.53 -0.54 2.52; Ir -1.07 2.17 -5.62; N 1.05 -2.66 5.42; N 1.61 2.37 5.43; N -1.21 2.63 5.43; N -2.89 0.25 5.44; Al -2.59 0.06 -5.60; N -1.76 -2.40 5.43; N -5.68 0.52 2.53; Ir 1.92 -2.07 -5.60; N -2.35 5.26 2.51; Ir 1.92 2.18 -5.60; Al 6.40 -0.01 -1.36; Al 3.44 0.05 -5.62; Al -5.54 2.18 -3.49; Al 0.43 -4.18 -5.61; Ta 6.76 -1.60 1.02; Ta 1.24 -0.99 6.89; Ta 0.10 1.65 6.89; Al 0.43 4.29 -5.63; Ta -1.58 -0.73 6.90; Ta -5.50 2.18 3.95; Ta -3.82 4.56 3.95; Ir -4.07 -2.06 -5.58; Al 0.45 -6.29 -3.51; N 3.85 -2.93 5.41; Ir -4.06 2.17 -5.63; N 4.41 2.10 5.43; N -4.01 2.89 5.41; Ir 4.94 -4.18 -3.56; N 0.48 5.01 5.41; N -0.64 -5.04 5.40; Ir -7.00 2.21 -1.36; Al -2.56 4.29 -5.64; Al 6.43 -2.06 -3.49; Ta 2.92 1.39 6.89; Ta -2.71 1.92 6.88; Ta -0.44 -3.37 6.87; Ir 4.92 -2.06 -5.62; N 5.54 -0.54 5.41; Ir -1.07 0.06 -7.69; Al 3.43 -4.18 -5.63; N -5.70 0.51 5.43; N -2.33 5.27 5.40; Al -5.57 0.06 -5.61; N -6.84 3.14 2.48; Ir 1.93 0.06 -7.69; Al 0.43 -2.06 -7.69; Al 0.43 2.18 -7.71; Ta 6.84 -1.52 3.95; Ta 4.05 -1.25 6.87; Ta 2.36 -3.63 6.87; Ta -1.02 4.30 6.87; Ta 1.78 4.03 6.88; Ta -4.39 -0.47 6.89; N -0.08 -0.02 8.32; Al -2.56 -2.06 -7.69; Ir 7.99 -2.05 -1.39; Al -2.57 2.18 -7.73; Al 6.41 0.05 -5.59; Al 3.42 -2.06 -7.71; Al 3.43 2.18 -7.70; Ir -4.07 0.06 -7.71; N 2.75 -0.27 8.30; Ta -8.39 2.37 1.00; N 1.07 -2.65 8.32; N 1.58 2.34 8.35; N -2.91 0.24 8.32; N -1.23 2.62 8.35; Ir -1.07 -4.18 -7.71; N -1.75 -2.40 8.34; Ir -1.07 4.29 -7.75; Ir 1.92 -4.18 -7.73; Ta 5.73 1.13 6.88; Ta -5.51 2.18 6.87; Ta -3.82 4.56 6.86; Ir 4.93 0.05 -7.70; N -6.81 3.16 5.40; Ir -7.05 2.17 -5.64; Ta -8.32 2.45 3.94; N 3.87 -2.90 8.30; N 4.41 2.08 8.34; N -4.02 2.89 8.32; N -0.61 -5.03 8.28; N 0.47 5.01 8.30; Al -5.57 2.17 -7.74; Ta 6.86 -1.52 6.85; Al 0.45 0.06 -9.81; Ta 1.27 -0.97 9.78; Ir 7.91 -2.06 -5.64; Ta -1.59 -0.73 9.79; Ta 0.03 1.58 9.83; Al 0.42 -6.30 -7.75; N 5.57 -0.53 8.29; Ir -1.06 -2.05 -9.77; Ir 4.91 -4.18 -7.74; Ir -1.06 2.17 -9.81; N -5.72 0.49 8.32; N -2.31 5.30 8.29; Al -2.55 0.06 -9.82; Ir 1.92 -2.04 -9.79; Ir 1.95 2.16 -9.78; Al 6.41 -2.06 -7.74; Ta 2.90 1.33 9.82; Ta -0.39 -3.37 9.80; Ta -2.79 1.84 9.82; Al 3.44 0.07 -9.82; Ir -7.06 0.06 -7.73; Ta 4.12 -1.23 9.76; Ta 2.42 -3.62 9.78; Ta 1.73 3.99 9.78; Al 0.41 -4.17 -9.87; Ta -1.05 4.30 9.77; Ir -4.04 -2.06 -9.76; Ta -4.44 -0.50 9.80; Al 0.41 4.29 -9.91; Ir -4.07 2.17 -9.83; Al -2.56 -4.17 -9.84; Ta -8.30 2.45 6.85; Al -2.59 4.28 -9.91; Ir 4.90 -2.05 -9.82; N -6.80 3.17 8.29; Al 3.40 -4.18 -9.89; Al -5.56 0.06 -9.86; Ta 5.76 1.10 9.81; Ta -3.80 4.58 9.77; Ta -5.53 2.13 9.79; Ir -0.99 0.07 -11.91; Ta 6.93 -1.49 9.74; Ir 1.98 0.09 -11.94; Al 0.51 2.15 -11.92; Al 0.42 -2.02 -11.96; Ir -7.08 2.17 -9.85; Al -2.52 -2.02 -11.95; Al -2.54 2.14 -11.95; Ir -4.00 0.04 -11.90; Al 3.38 -2.03 -11.97; Al 3.51 2.20 -11.93; Ir -1.11 -4.11 -11.97; Ir 7.89 -2.06 -9.85; Ir -1.14 4.27 -12.04; Ir 1.85 -4.12 -12.00; Ir 4.93 0.12 -11.96; Ta -8.26 2.45 9.76; Al -5.58 2.16 -11.98; Al 0.36 -6.28 -11.98; Ir 4.82 -4.15 -12.02; Al 6.35 -2.03 -11.99; Ir -7.04 0.02 -11.96"}, "run_times": ["relaxations with the learned potential PET-MAD, which propose the guest's sites, 4 runs (128 to 220 atoms): 137 to 560 s each on 16 vCPUs (AMD EPYC, Intel Xeon).", "r²SCAN relaxation, 5 runs (128 to 129 atoms): 102 to 458 s each on 8 vCPUs (AMD EPYC).", "r²SCAN single point, with a search for lower electronic states, in the DFT code, 2 runs (128 to 220 atoms): 34 to 899 s each on one H200.", "r²SCAN single point, with a search for lower electronic states, in the DFT code, 2 runs (128 to 129 atoms): 322 to 432 s each on 16 vCPUs (AMD EPYC).", "PBEsol stresses of the perfect crystal, for its lattice, in the DFT code (2 atoms): 8 s on 16 vCPUs (AMD EPYC).", "PBEsol single point, with a search for lower electronic states, in the DFT code, 2 runs (128 to 129 atoms): 127 to 143 s each on 16 vCPUs (AMD EPYC).", "RPBE stresses of the perfect crystal, for its lattice, in the DFT code (2 atoms): 8 s on 16 vCPUs (AMD EPYC).", "RPBE single point, with a search for lower electronic states, in the DFT code (129 atoms): 150 s on 16 vCPUs (AMD EPYC).", "RPBE single point, with a search for lower electronic states, in the DFT code, 3 runs (128 to 220 atoms): 27 to 76 s each on one H200.", "r²SCAN relaxation, 2 runs (220 atoms): 25 s each on one H200.", "r²SCAN relaxation, 6 runs (221 atoms): 583 to 1,756 s each on 16 vCPUs (AMD EPYC, Intel Xeon).", "r²SCAN relaxation, 10 runs (220 to 433 atoms): 21 to 49 s each on one H100.", "r²SCAN single point, with a search for lower electronic states, in the DFT code, 6 runs (220 to 221 atoms): 1,303 to 3,504 s each on 32 vCPUs (AMD EPYC, Intel Xeon).", "r²SCAN single point, with a search for lower electronic states, in the DFT code, 6 runs (129 to 433 atoms): 47 to 928 s each on one H100.", "PBEsol single point, with a search for lower electronic states, in the DFT code, 3 runs (221 atoms): 44 to 100 s each on one H100.", "PBEsol single point, with a search for lower electronic states, in the DFT code, 2 runs (220 atoms): 41 to 68 s each on one H200.", "RPBE single point, with a search for lower electronic states, in the DFT code, 3 runs (221 atoms): 59 to 104 s each on one H100."]}